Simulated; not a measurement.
{"formula": "CaHf(BO3)2", "space_group": "R-3", "property": "Seebeck coefficient against doping and temperature", "of": {"carriers": "electrons"}, "method": {"name": "Boltzmann equation at a constant relaxation time, on HSE06's bands with spin–orbit coupling, as our own script fitted them to its levels and r²SCAN's", "program": "The DFT code and BoltzTraP2 26.3.1", "known_error": "In our only tests with gaps over 1 eV in r²SCAN, on three oxides and TiCoSb, whose gaps reach 2.2 eV, it fell short of all 14 measured coefficients, typically by a third."}, "notes": ["BoltzTraP2 interpolated the bands from 147 k-points that symmetry leaves distinct, and misses further points near the edges by about 1 meV.", "Each mass is that of one parabolic band with as many electrons and the same conductivity or Seebeck coefficient.", "The values without an axis are for grains of all orientations side by side.", "While one sign of carrier conducts, the coefficient depends on how the relaxation time changes with energy, and not on its length. The second set of values has scattering in proportion to the density of states, which in doped crystals missed measurements by more, nearly always falling short, and sometimes had the wrong sign.", "Doping only moves the Fermi level in the static crystal's bands, which is crude at 10²¹ per cm³. Phonon drag and polarons are left out, and whether the crystal can be so doped or so heated isn't calculated.", "The remaining notes are on the crystal's structure and ground state.", "The gap in r²SCAN is typically 20 to 30% too narrow, by our tests."], "caution": "Some of these results are doubtful; see the notes after them.", "structure": {"cell": {"a": 4.924, "c": 16.055}, "sites": [["Ca", "3a", 0, 0, 0], ["Hf", "3b", 0, 0, 0.5], ["B", "6c", 0, 0, 0.243], ["O", "18f", 0.0381, 0.4064, 0.9102]], "relaxed_in": "r²SCAN", "starting_structure": "a calculated one, made by putting other elements into a structure from the Materials Project or the Crystallography Open Database and relaxing it with the learned potential PET-OMat"}, "values": {"net_doping_per_cm3": [1e+18, 1e+19, 1e+20, 1e+21], "seebeck_coefficient_microvolt_per_K": {"300 K": [-649, -451, -257, -96], "600 K": [-736, -538, -341, -154], "900 K": [-778, -580, -382, -187]}, "seebeck_coefficient_with_scattering_by_density_of_states_microvolt_per_K": {"300 K": [-591, -394, -204, -52], "600 K": [-678, -480, -283, -99], "900 K": [-725, -527, -329, -136]}, "seebeck_coefficient_by_axis_microvolt_per_K": {"a": {"300 K": [-649, -452, -258, -97], "600 K": [-738, -540, -343, -156], "900 K": [-780, -582, -384, -189]}, "c": {"300 K": [-646, -448, -254, -91], "600 K": [-730, -532, -335, -148], "900 K": [-772, -573, -375, -180]}}, "conductivity_over_relaxation_time_1e18_per_ohm_m_s": {"300 K": [0.017, 0.17, 1.7, 15], "600 K": [0.014, 0.14, 1.4, 13], "900 K": [0.011, 0.11, 1.1, 9.7]}, "conductivity_over_relaxation_time_by_axis_1e18_per_ohm_m_s": {"a": {"300 K": [0.02, 0.2, 2.0, 18], "600 K": [0.017, 0.17, 1.7, 15], "900 K": [0.013, 0.13, 1.3, 12]}, "c": {"300 K": [0.012, 0.12, 1.1, 9.9], "600 K": [0.0092, 0.092, 0.91, 7.9], "900 K": [0.0069, 0.068, 0.68, 6.0]}}, "fermi_level_above_the_conduction_band_bottom_eV": {"300 K": [-0.13, -0.07, -0.01, 0.1], "600 K": [-0.32, -0.2, -0.08, 0.06], "900 K": [-0.54, -0.36, -0.18, 0.01]}, "conductivity_mass_in_electron_masses": {"300 K": [1.6, 1.6, 1.7, 1.8], "600 K": [2.0, 2.0, 2.0, 2.2], "900 K": [2.6, 2.6, 2.6, 2.9]}, "seebeck_mass_in_electron_masses": {"300 K": [3.3, 3.3, 3.3, 3.4], "600 K": [3.3, 3.3, 3.3, 3.2], "900 K": [3.0, 3.0, 3.0, 2.9]}, "highest_power_factor_over_relaxation_time_1e10_W_per_m_K2_s": {"300 K": 15, "600 K": 30, "900 K": 34}, "doping_at_that_power_factor_per_cm3": {"300 K": 5e+20, "600 K": 8e+20, "900 K": 1e+21}, "seebeck_coefficient_at_that_power_factor_microvolt_per_K": {"300 K": -139, "600 K": -169, "900 K": -187}, "gap_of_these_bands_eV": 6.97}, "ground_state": {"method": "r²SCAN", "program": "dft", "energy_above_hull_meV_per_atom": 0, "magnetic_order": "none"}, "notes_on_the_results": {"notes": ["The bands are r²SCAN's, corrected by a fit to HSE06's own levels at 48 k-points. Near the edges the fit misses a point that is left out of it by about 2 meV, on average.", "The bands have a gap of 6.97 eV, against a gap of 5.69 eV in r²SCAN with spin–orbit coupling.", "Within 0.3 eV of their bottom, the conduction bands have minima at the zone-boundary point k = (0, 0.5, 1) (3 valleys) and at the zone-boundary point k = (0, 0, 1.5) (one valley, 0.21 eV higher). Here k is in the reciprocal axes of the conventional cell. Valleys with a barrier of under 15 meV between them count as one.", "The highest power factor is sought among the dopings of 10¹⁷ to 10²¹ per cm³ that give the coefficient the carriers' own sign, and leave the Fermi level within 0.5 eV of the gap. At 900 K it is still rising at one of those limits."]}, "run_times": {"this_property": ["r²SCAN+SOC single point with band energies, 4 runs (10 atoms, 98 k-points): from 7 s (bands at 10 k-points) to 17 s (bands at 74 k-points) on 16 vCPUs (AMD EPYC), summing to 43 s.", "Gaussian-process model of a hybrid's correction to the bands, 3 runs: 1 s each on 4 vCPUs (Intel Xeon), summing to 3 s.", "HSE06+SOC single point with band energies, 2 runs (10 atoms, 50 k-points, light settings): 60 s (bands at 17 k-points) and 80 s (bands at 21 k-points) on 16 vCPUs (AMD EPYC).", "BoltzTraP2, band interpolation and Boltzmann transport (10 atoms, 12 bands, 147 irreducible k-points): 8 s on 4 vCPUs (Intel Xeon).", "BoltzTraP2, band interpolation and search for valleys (10 atoms, 12 bands, 147 irreducible k-points): 2 s on 4 vCPUs (Intel Xeon).", "Together these used 50 vCPU-minutes."]}}